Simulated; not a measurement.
{"formula": "NbNi2Se3", "space_group": "P2_1/m", "property": "relaxed structure and formation energy", "method": {"name": "r²SCAN+rVV10", "program": "dft", "known_error": "On layered crystals in our tests, it missed measured formation enthalpies by 0.08 eV per atom and volumes by 1.9% on average. Its competing phases and elements may have used any of our builds. Put on one zero, their energies agreed within 0.13 meV per atom in nine of ten, but about one magnetic run in fifty ended in another state."}, "notes": ["A learned potential took the relaxation's first steps, and DFT finished it. No distortion of lower symmetry was looked for, except any that an order of spins or orbitals brings, so the crystal may be unstable against one.", "The hull is built from a list of measured and predicted phases of these elements, in the same method. Most of those were relaxed by a learned potential and then loosely by DFT, which in a few left the potential's cell as it was.", "In our tests the cohesive energies of 22 transition metals missed by 0.4 eV per atom on average, and a compound carries its elements' errors in proportion.", "The states at the Fermi level are averaged over about 0.1 eV.", "A label such as Ni1 counts that element's sites, in the structure's order.", "The formation energy is relative to ferromagnetic fcc Ni, bcc Nb and trigonal Se.", "Our list of phases has no other structure of this formula, so none was compared."], "structure": {"cell": {"a": 6.912, "b": 3.564, "c": 9.654, "beta": 104.46}, "sites": [["Ni", "2e", 0.0584, 0.25, 0.4311], ["Ni", "2e", 0.5916, 0.25, 0.0886], ["Nb", "2e", 0.2205, 0.25, 0.7045], ["Se", "2e", 0.5795, 0.25, 0.8396], ["Se", "2e", 0.7192, 0.25, 0.4942], ["Se", "2e", 0.9499, 0.25, 0.1723]], "relaxed_in": "r²SCAN+rVV10", "before_relaxation": {"source": "a calculated one, made by putting other elements into a structure from the Materials Project or the Crystallography Open Database and relaxing it with the learned potential PET-OMat", "space_group": "P2_1/m", "cell": {"a": 7.298, "b": 3.6, "c": 9.952, "beta": 106.91}, "sites": [["Ni", "2e", 0.0512, 0.25, 0.4323], ["Ni", "2e", 0.5917, 0.25, 0.0889], ["Nb", "2e", 0.2223, 0.25, 0.7042], ["Se", "2e", 0.5715, 0.25, 0.8431], ["Se", "2e", 0.7277, 0.25, 0.492], ["Se", "2e", 0.9389, 0.25, 0.1785]]}}, "values": {"formation_energy_eV_per_atom": -0.629, "energy_above_hull_meV_per_atom": 19, "cohesive_energy_eV_per_atom": 4.74, "band_gap_eV": 0.0, "states_at_fermi_level_per_eV_per_atom": 0.59, "unenhanced_sommerfeld_coefficient_mJ_per_K2_per_mol_of_atoms": 1.39, "density_g_per_cm3": 6.45, "volume_Å3_per_atom": 19.19, "magnetic_order": "none", "dimensions_of_bonding": 2, "is_polar": false, "nearest_neighbours_Å": {"Ni–Se": 2.34, "Nb–Se": 2.5}, "neighbours": {"Ni1": "4 Se (2 at 2.35, 1 at 2.42 and 1 at 2.57 Å), 2 Ni at 2.48 Å and 3 Nb (1 at 2.60 and 2 at 2.71 Å) [NiSe₄ tetrahedron, angles 99 to 120°]", "Ni2": "4 Se (2 at 2.34, 1 at 2.38 and 1 at 2.41 Å), 2 Ni at 2.57 Å and 2 Nb at 2.75 Å [NiSe₄ tetrahedron, angles 96 to 117°]", "Nb": "5 Se (1 at 2.50, 2 at 2.58 and 2 at 2.73 Å) and 5 Ni (1 at 2.60, 2 at 2.71 and 2 at 2.75 Å) [1 more Se at 3.55 Å]", "Se1": "3 Ni (2 at 2.34 and 1 at 2.38 Å) and 1 Nb at 2.50 Å", "Se2": "3 Ni (2 at 2.35 and 1 at 2.57 Å) and 2 Nb at 2.73 Å", "Se3": "2 Ni at 2.41 and 2.42 Å and 2 Nb at 2.58 Å"}, "shortest_distances_of_other_pairs_Å": {"Nb–Nb": 3.56}, "lowest_mixture_of_other_formulas": [{"formula": "NiNb4Se8", "space_group": "P6_3/mmc", "share_of_atoms": 0.542, "formation_energy_eV_per_atom": -0.969, "structure_is_from": "the Materials Project"}, {"formula": "Ni3Se2", "space_group": "R32", "share_of_atoms": 0.417, "formation_energy_eV_per_atom": -0.295, "structure_is_from": "the Materials Project"}, {"formula": "Ni", "share_of_atoms": 0.042}], "energy_above_that_mixture_meV_per_atom": 19}, "notes_on_the_results": {"notes": ["Through its 4 Se, Ni1 shares edges with 2 Ni and 3 Nb, and corners with 3 Ni (Ni–Se–Ni 99 to 112°) and 2 Nb. Through its 4 Se, Ni2 shares edges with 2 Ni and 2 Nb, and corners with 3 Ni (Ni–Se–Ni 99 to 112°) and 1 Nb. Through its 5 Se, Nb shares edges with 5 Ni and 2 Nb, and corners with 3 Ni.", "The strongest bonds, judged by their lengths, form layers, and the shortest contact between those is Se–Se at 3.54 Å.", "No lower state came from starting with parallel or opposed spins."]}, "run_times": {"relaxation_and_ground_state": ["r²SCAN+rVV10 single point, 14 runs: from 13 s (12 atoms, 144 k-points, light settings) to 2.1 min (12 atoms, 48 k-points, spin-polarised) on 4 vCPUs, summing to 12 min.", "r²SCAN+rVV10 single point, 3 runs (24 atoms, spin-polarised, light settings): from 19 s to 30 s (both of those: 72 k-points) on 16 vCPUs (AMD EPYC), summing to 79 s.", "r²SCAN+rVV10 relaxation (12 atoms, 168 k-points, 8 steps): 46 s on 4 vCPUs (AMD EPYC 9R45).", "r²SCAN+rVV10 relaxation (12 atoms, 392 k-points, 3 steps): 16 s on 16 vCPUs (Intel Xeon).", "r²SCAN+rVV10 single point with band energies (12 atoms, 192 k-points, bands at 288 k-points): 32 s on 16 vCPUs (AMD EPYC).", "Together these used 87 vCPU-minutes."]}}